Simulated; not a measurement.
{"what": "Modifying a surface, as before an etch: OH replaced by Cl, on GaN(10-10), with one OH on each top Ga and one H on each top N", "coverage": "4 exchanges in the cell, which is 4.1 per nm², or 2/3 for each (1×1) cell of the unreconstructed face", "series": "The coverage changes, through 1, 2, 4 and 6 in the cell.", "method": "Plane-wave PAW DFT in our DFT code, with a smooth cutoff centred on 570 eV, a Γ-centred 2×2 mesh, a dipole correction, and Gaussian smearing of 0.02 eV, extrapolated to zero. Slabs and gases were relaxed in r²SCAN+rVV10. RPBE, rev-vdW-DF2 and HSE06 are single points on the r²SCAN+rVV10 structures and lattice, and of those only rev-vdW-DF2 has dispersion. The cell keeps the untreated lattice, so a modified layer can be strained. Energies have no zero-point, thermal or spin–orbit terms, and none is a barrier. Each slab's energy had a search for lower electronic states, spin-polarised ones included (a lighter one in HSE06). Each gas is the lowest of a few shapes, in each functional's own lowest spin, which needn't be the measured ground state.", "starting_surface": "Ga₄₈H₂₄N₄₈O₁₂, over 98.6 Å². The slab was cut from the bulk crystal, with 4 bilayers and the same ending on its back. That and the lowest 2 bilayers are held. The best arrangements from annealing with the learned potential PET-MAD-S were at most 0.01 eV lower in DFT.", "search": "Basin hopping with short anneals, on the learned potentials PET-MAD-XS and PET-MAD-S (1.6), which have no spin, tried 6,887 structures, with the added atoms on the surface, in its bonds and beneath it. The lowest structures at a lower coverage (repeated at other sites) and with other added elements were also tried here, first on a learned potential. The surface's own atoms could move, but none was added or lost beyond the exchange, which fixes only the net composition. A structure didn't count if a molecule had come off (but for a hydride that hydrogen bonds hold), if two like added atoms had bonded, if one lay among the held atoms, or if it stood over 6 Å above the starting top. DFT calculated 13 of them and relaxed 4, with PET-MAD-S choosing the optimiser's steps. The lowest in this cell needn't be the real surface's form, nor one that it can reach.", "known_errors": "This surface's values haven't been checked against measurements. On elemental metals, r²SCAN+rVV10 overbound 14 measured adatoms by a mean 12% of their bonds (0.41 eV), and RPBE erred by 5%. Against nine measured enthalpies of reactions among main-group gases, the bare electronic energies were off by a mean 2% (0.16 eV) in r²SCAN+rVV10, 8% in RPBE, 5% in rev-vdW-DF2 and 2% in HSE06. Against four of tungsten's fluorides, which also lack spin–orbit coupling, r²SCAN+rVV10 overbound by a mean 7% (0.9 eV). Removal energies haven't been checked against measurements, and aren't etch rates. They can jump by several eV between coverages, with how well the hole heals. Of about 1,600 whose remaining atoms another calculation also reached, a fifth were over 10% lower with the rest in its lowest known form. RPBE's removal energies can be far below the others'. In one test each on Si, TiN and HfO₂, relaxing the slabs in RPBE at its own volume raised them by 1, 5 and 19% (up to 0.65 eV), which closed under a fifth of that difference. A second search, twice as hard and from another seed, ended over 0.05 eV a cell above or below the first in 3 of 78 plain overlayers, and in 33 of 76 rebuilt layers. Those 33 differed by a median 3% of the mean reaction energy (0.04 eV), and four by over 10%. On the same structures and one k-point, VASP differed from our DFT code by a mean 0.7% in both 173 reaction energies (0.01 eV) and 100 removal energies (0.03 eV).", "lowest_structure_in_r²SCAN+rVV10": "The added atoms lie on the surface, and break none of its back bonds.", "reaction_energies_eV (negative is downhill)": [{"reaction": "OH(surface) + HCl(g) → Cl(surface) + H₂O(g)", "mean_from_the_starting_surface": {"r²SCAN+rVV10": -0.5, "RPBE": -0.39, "rev-vdW-DF2": -0.47, "HSE06": -0.48}, "methods_on_its_sign": "they agree", "mean_from_2_to_4_in_the_cell": {"r²SCAN+rVV10": -0.45, "RPBE": -0.35, "rev-vdW-DF2": -0.42, "HSE06": -0.43}}, {"reaction": "OH(surface) + 1/2 Cl₂(g) → Cl(surface) + 1/2 O₂(g) + 1/2 H₂(g)", "mean_from_the_starting_surface": {"r²SCAN+rVV10": 1.03, "RPBE": 1.06, "rev-vdW-DF2": 1.09, "HSE06": 1.16}, "methods_on_its_sign": "they agree"}], "taking_off_an_atom": {"about": "The energy to take one atom of the surface into the gas, alone or with ligands from within 5 Å. PET-MAD-S ranked up to 12 unlike atoms that have enough within that reach, mostly with only their own and the nearest others, and DFT relaxed what the easiest of those left behind. That had no further search, so each value is an upper bound on its reaction's energy in this cell. A lone atom was taken from a modified site. Bonds and moves are net changes, since a like atom can drop into the hole. Only these products were tried.", "from_this_surface": [{"leaves_as": "GaCl₃(g)", "its_unpaired_electrons_in_r²SCAN+rVV10": 0, "energy_eV": {"r²SCAN+rVV10": 6.44, "RPBE": 4.05, "rev-vdW-DF2": 5.8, "HSE06": 5.46}, "methods_on_the_sign": "they agree", "bonds_cut": {"Ga–N": 3, "Ga–Cl": 2}, "net_bonds_gained_by_the_rest": {"Ga–N": 1}, "its_ligands": "It had 1 of its 3 ligands, and took 2 from other atoms.", "atoms_tried": 7, "largest_move_of_the_rest_Å": 0.9}]}, "the_modified_layer": {"about": "All in r²SCAN+rVV10, as means over each group. For the surface's own atoms, two numbers are the values before and after the modification. Bonds are judged by distance. A back bond joins two of the starting surface's atoms, other than H and terminal groups, and counts as broken once it's 25% longer or another atom has gone into it. ICOHP (more negative for a stronger covalent bond, and not a bond energy) and the bond order ICOBI come from our DFT code's own, still provisional projection, and compare only between bonds of the same elements. Bader's charges are left out where their basins are in doubt. Löwdin's depend on the projection, and show only trends.", "added_atoms": [{"atoms": "4 Cl, bonded to 1 Ga", "height_over_those_Å": 2.06, "Bader_charge_e": -0.62, "Löwdin_charge_e": -0.26, "Cl–Ga": {"length_Å": 2.169, "ICOHP_eV": -6.9, "ICOBI": 0.86}}], "lowest_and_highest_added_atom_over_the_starting_top_Å": [-0.1, -0.08], "mean_distance_to_the_nearest_like_added_atom_Å": {"Cl": 3.35}, "the_surface's_atoms": [{"atoms": "4 Ga, bonded to 1 Cl of the added atoms", "rise_Å": 0.0, "Bader_charge_e": [1.75, 1.67], "change_of_Löwdin_charge_e": -0.14, "back_bonds_an_atom": {"before": 3.0, "kept": 3.0}, "kept_back_bonds": {"to": "N", "length_Å": [1.946, 1.943], "ICOHP_eV": [-5.52, -5.51], "ICOBI": [0.641, 0.65]}}], "broken_back_bonds_in_the_cell": 0}, "levels_eV": {"about": "The edges are the highest filled and lowest empty levels on the mesh, from the vacuum over the top face. The whole slab's are often states of its untreated back, so the upper half's take only levels with a third or more of their weight above about the starting slab's middle, and can jump by 1 eV or more as a level crosses that share. They are a thin slab's, which may be surface states, and aren't the bulk's ionisation energy or electron affinity.", "edges": {"r²SCAN+rVV10": {"before": {"whole_slab": [-6.52, -3.6], "upper_half": [-6.52, -3.6]}, "after": {"whole_slab": [-7.41, -4.51], "upper_half": [-7.41, -4.51]}}, "HSE06": {"before": {"whole_slab": [-7.1, -3.27], "upper_half": [-7.1, -3.27]}, "after": {"whole_slab": [-8.03, -4.19], "upper_half": [-8.03, -4.19]}}}, "rise_of_the_vacuum_level_over_the_held_atoms'_potential": {"r²SCAN+rVV10": 0.94, "RPBE": 0.92, "rev-vdW-DF2": 0.89, "HSE06": 0.94}}, "other_structures": {"others_that_r²SCAN+rVV10_relaxed_to_within_0.01_to_0.2_eV_a_cell": 2, "some_with_other_sites_or_bonds (which needn't be the next lowest)": [{"r²SCAN+rVV10_energy_above_this_one_eV_a_cell": 1.39, "added_atoms": "4 Cl bonded to 1 Ga. Broken bonds of the surface's own: 2. New ones: 2."}]}, "structure": {"about": "Relaxed in r²SCAN+rVV10, in Cartesian Å, and without its 90 deepest atoms.", "cell": [[10.845, 0.0, 0.0], [-4.937, 9.095, 0.0], [0.0, 0.0, 33.0]], "added": ["Cl 5.78 5.38 15.43", "Cl 0.84 8.51 15.42", "Cl -2.08 6.90 15.42", "Cl 8.72 1.04 15.42"], "others": ["H 3.70 4.21 15.57", "H 1.48 2.81 15.30", "O 0.70 2.33 14.99", "O 3.09 3.75 14.99", "H -0.91 5.01 14.26", "H 7.13 3.49 14.26", "H 1.88 6.53 14.25", "H 4.68 8.07 14.25", "H 4.30 2.02 14.23", "H 1.52 0.56 14.22", "Ga 0.21 2.98 13.38", "Ga -2.30 7.57 13.38", "Ga 0.49 9.08 13.37", "Ga 8.24 1.50 13.36", "Ga 5.74 6.04 13.34", "Ga 2.96 4.50 13.34", "N -0.74 4.69 13.30", "N 2.05 6.22 13.29", "N 7.30 3.20 13.29", "N 4.84 7.75 13.29", "N 1.72 0.17 13.28", "N 4.50 1.69 13.28", "N 7.44 6.25 12.44", "N -0.61 7.77 12.44", "N 7.13 0.20 12.44", "Ga -2.46 4.56 12.43", "Ga 0.32 6.06 12.43", "Ga 3.11 7.59 12.43", "Ga 0.00 0.02 12.42", "Ga 5.58 3.04 12.42", "N -0.92 1.72 12.42", "Ga 2.78 1.54 12.41", "N 4.66 4.74 12.41", "N 1.87 3.23 12.37"]}, "run_times": ["r²SCAN+rVV10 relaxation of the starting surface in our DFT code, with other functionals' single points (132 atoms): 1,837 s on 16 vCPUs (Intel Xeon).", "r²SCAN+rVV10 relaxations of a gas in our DFT code, with other functionals' single points, 6 runs (2 to 4 atoms): 29 to 800 s each on 8 vCPUs (AMD EPYC).", "relaxations with the treatment undone, on the learned potential PET-MAD-S (1.6): 682 s on 16 vCPUs (Intel Xeon).", "HSE06 single points in our DFT code, from r²SCAN+rVV10's states, 2 runs (128 to 132 atoms): 40 to 68 s each on one H100.", "basin hopping on the learned potentials PET-MAD-XS and PET-MAD-S (1.6), 2 runs (128 atoms): 1,119 to 1,221 s each on 16 vCPUs (AMD EPYC, Intel Xeon).", "r²SCAN+rVV10 relaxations of a coverage's candidates in our DFT code, with other functionals' single points (128 atoms): 1,909 s on 16 vCPUs (Intel Xeon).", "relaxations with a learned potential, and not DFT, 4 runs (128 atoms): 1 s each on one shared H100.", "r²SCAN+rVV10 relaxations of the surfaces that products leave behind, in our DFT code, with other functionals' single points (124 atoms): 541 s on 16 vCPUs (AMD EPYC)."]}